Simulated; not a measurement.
{"material": "amorphous SiO₂/largely crystalline HfO₂ with an oxide layer of 75% Tb and 25% Y", "family": "dipole layers between amorphous silica and largely crystalline hafnia", "design": {"dopant": "Tb", "codopant": "Y", "share": 25}, "added_cations_1e14_per_cm2": {"Tb": 5.44, "Y": 1.81}, "method": "Learned potentials made this structure. NEP89 quenched the two films, and PET-MAD relaxed them, and then, with every mass set to 25 u, melted the middle of the stack at 5000 K, held it at 3200 K for 4.5 ps, cooled it to 1400 K in 9 ps and then to 100 K, and relaxed it. r²SCAN in our DFT code at 500 eV (PAW, Γ point, dipole correction) then relaxed it for up to 12 steps, towards 0.12 eV/Å. Atoms tagged 0 stayed where the potentials put them, and those tagged 2 moved as one body. The undoped stacks' and crystalline oxides' values were calculated beforehand in our DFT code, with the same PAW files. A threshold shift is the vacuum step of a blank, which is the same stack with a layer of HfO₂, less this stack's. The learned potential is poor for open 4f shells, so it melted Y in place of Tb, and only the DFT relaxation tells the two apart. There Tb is trivalent, with its 4f electrons held in the core, so their levels are left out of the gap.", "check_against_measurements": "This method missed its check: for six elements, differences between mean shifts were 0.32 V off, where 0.25 was allowed and predicting no change gives 0.44. That supports a large change's direction, and not its size. The other quantities are unchecked. No measured shift was compared for Tb. Measured with Y alone, in other stacks: −0.14 V for 0.1 nm of its oxide, and −0.22 V for 0.7 nm (Zheng et al., IEEE Transactions on Electron Devices, 2022).", "limits": "There is no silicon channel, gate metal or fixed charge, and the layer was put at the interface by hand. The potentials have no explicit long-range electrostatics. PET-MAD's energies favour large dipoles more than r²SCAN's do, so it probably exaggerates differences between layers. The slab's free faces can set its gap. The melt's height is fixed by an assumed volume for each oxide, which the added thickness mostly repeats.", "note": "This is one small glass. Its step scatters from glass to glass by 0.6 to 1.2 V, depending on the layer, so only the mean of many is a prediction. A state's shares are as our DFT code divides it among the atoms, and another division would give other shares.", "caution": "Some of these results are doubtful; see the notes after them.", "zero_of_the_shifts": "The blank only adds HfO₂ to HfO₂, which should shift nothing, yet its vacuum step lies 0.26 ± 0.05 V from that of the stack with no layer, for an unknown cause. So the zero of these shifts is unsure by about that much, and those from the blank were mostly more negative than the measured ones.", "threshold_shift_of_all_cells_V": {"mean": -0.45, "standard_error": 0.07, "cells": 126, "mean_from_the_stack_with_no_layer": -0.193}, "r2SCAN": {"vacuum_step_hafnia_less_silica_eV": -0.523, "slab_gap_eV": 4.316, "highest_filled_state_shares": {"O": 0.95, "Si": 0.0, "Hf": 0.05, "Y": 0.0, "Tb": 0.0}, "lowest_empty_state_shares": {"O": 0.44, "Si": 0.01, "Hf": 0.45, "Y": 0.07, "Tb": 0.03}, "threshold_shift_V": -1.179, "largest_force_left_eV_per_angstrom": 0.599, "dopants": {"Tb": {"effective_coordination_number": 5.52, "oxygen_bond_angstrom": 2.297, "share_of_its_oxygens_on_Si": 0.6, "share_of_its_oxygens_on_Hf": 0.52}, "Y": {"effective_coordination_number": 6.09, "oxygen_bond_angstrom": 2.244, "share_of_its_oxygens_on_Si": 0.0, "share_of_its_oxygens_on_Hf": 1.0}}, "Si_O_Si_bridges": 41, "oxygens_on_one_Si": 14, "O_O_bonds": 0}, "structure_from_the_learned_potentials": {"cell_angstrom": [10.5, 10.5, 29.0], "elements": "O O O O O Si Si Si Si O Si Si O O O O O O O O Si Si O O Si Si O O O O Si O O Si Si O O Si O O Si Si Si Si O Si O O O O O O Si Si O O O Si O O O O O Si O O O O O Si O O Hf O Hf Hf Hf Hf O O O O O O O O O O O Hf O O O O O O O O O O O O O O Hf Hf Hf O O O O O Hf Hf Hf O O O O O Hf Hf Hf Hf Hf Hf O Hf O Hf Hf O O O O O Hf Hf O O Hf O O O O O Y O Tb Tb O O Tb Y O O O O O O O Tb Tb Tb", "tags": "01101001111001001110010101100011110000111111101110000111000000000011100122111121112121122122212112121221121221212121121212212222112211112122211211111111111111111111", "positions_angstrom": [[1.5, 6.109, 8.591], [9.452, 3.481, 9.97], [2.744, 8.687, 14.58], [9.453, 1.032, 5.264], [0.749, 3.814, 14.75], [4.208, 8.184, 6.269], [9.647, 2.476, 6.059], [9.783, 3.958, 14.124], [1.885, 7.622, 13.709], [3.72, 9.416, 10.496], [8.35, 4.564, 9.403], [3.072, 6.487, 8.457], [7.533, 4.379, 7.96], [8.979, 2.577, 14.335], [8.498, 3.562, 5.645], [2.8, 2.696, 7.583], [2.082, 1.442, 9.799], [0.368, 2.125, 11.696], [4.963, 7.93, 12.266], [9.347, 2.106, 7.622], [7.524, 4.675, 6.374], [0.042, 3.634, 11.192], [7.769, 8.031, 7.702], [2.697, 0.995, 12.28], [6.704, 9.218, 7.732], [0.058, 6.819, 8.921], [7.099, 5.385, 12.935], [3.265, 4.152, 5.498], [8.193, 6.123, 5.989], [9.105, 8.671, 5.462], [1.477, 1.038, 11.239], [4.967, 1.138, 13.468], [9.249, 0.11, 9.73], [6.286, 1.174, 12.465], [9.963, 10.041, 5.775], [0.976, 9.902, 5.256], [5.645, 8.907, 6.547], [2.952, 1.328, 8.447], [7.202, 0.068, 13.24], [1.936, 10.414, 20.03], [6.454, 4.302, 11.924], [3.75, 7.943, 11.21], [9.936, 9.403, 10.654], [3.444, 1.674, 13.521], [9.139, 5.335, 14.722], [2.338, 2.895, 6.026], [5.78, 0.591, 11.024], [3.633, 6.784, 10.01], [9.321, 5.908, 9.501], [3.351, 7.867, 7.622], [0.69, 3.065, 5.894], [9.98, 10.101, 7.397], [4.397, 5.188, 6.137], [4.986, 10.259, 9.892], [5.942, 9.174, 9.166], [4.879, 4.447, 11.743], [5.934, 4.643, 5.934], [2.359, 10.478, 5.871], [3.961, 5.355, 7.705], [3.424, 9.337, 5.449], [2.252, 0.192, 7.503], [2.692, 1.472, 5.276], [4.458, 0.77, 8.711], [8.807, 7.499, 6.596], [10.143, 7.243, 7.459], [4.354, 6.725, 5.522], [0.101, 8.134, 9.852], [1.388, 4.447, 10.976], [7.177, 4.639, 10.477], [9.003, 0.622, 8.179], [7.481, 0.161, 7.749], [2.414, 7.511, 12.108], [3.908, 5.077, 23.316], [5.058, 3.326, 23.74], [5.929, 7.225, 18.492], [8.147, 5.001, 19.717], [7.647, 6.048, 15.937], [8.062, 2.251, 16.073], [10.308, 3.336, 23.744], [9.471, 2.95, 17.167], [5.725, 6.796, 16.251], [7.224, 5.522, 17.95], [2.616, 3.334, 23.691], [4.564, 8.644, 18.964], [5.379, 5.077, 21.926], [4.342, 5.858, 18.492], [7.154, 8.836, 17.958], [5.378, 8.579, 21.924], [10.305, 10.335, 23.739], [5.667, 10.28, 17.655], [7.863, 10.333, 23.69], [7.905, 8.583, 21.732], [5.379, 1.58, 21.921], [3.826, 4.148, 16.294], [2.613, 10.33, 23.687], [9.259, 0.665, 18.743], [1.781, 6.808, 19.95], [2.657, 1.586, 21.732], [0.06, 9.753, 15.984], [2.656, 8.584, 21.727], [6.606, 3.404, 19.99], [5.055, 10.329, 23.737], [5.053, 6.827, 23.739], [2.306, 7.998, 17.447], [2.262, 3.088, 15.735], [1.244, 10.336, 22.214], [0.121, 2.264, 18.645], [7.906, 5.082, 21.735], [10.304, 6.832, 23.74], [6.801, 2.698, 12.301], [7.861, 6.836, 23.69], [1.54, 1.971, 17.244], [6.497, 3.33, 22.214], [7.634, 1.666, 19.595], [1.247, 3.336, 22.216], [0.164, 8.718, 18.657], [6.754, 6.624, 20.153], [7.908, 1.585, 21.733], [9.788, 5.91, 19.348], [7.865, 3.333, 23.691], [9.191, 9.424, 17.444], [3.906, 8.578, 23.313], [9.156, 8.582, 23.318], [0.344, 6.828, 18.038], [6.493, 6.829, 22.215], [9.159, 5.082, 23.319], [2.612, 6.834, 23.683], [3.911, 1.579, 23.315], [9.111, 3.167, 19.738], [2.657, 4.864, 19.453], [6.494, 10.331, 22.214], [0.128, 8.584, 21.928], [1.339, 3.343, 19.968], [6.586, 1.753, 17.697], [9.194, 7.242, 16.879], [1.712, 5.271, 17.665], [9.16, 1.585, 23.319], [2.546, 8.631, 19.431], [0.129, 1.588, 21.928], [2.657, 5.079, 21.73], [1.242, 6.833, 22.211], [9.813, 4.387, 12.504], [3.925, 3.323, 19.193], [0.127, 5.083, 21.926], [0.732, 10.116, 11.35], [0.27, 7.799, 13.693], [5.497, 3.922, 17.724], [9.014, 8.804, 11.842], [9.199, 9.638, 14.126], [2.977, 5.023, 12.311], [3.165, 3.25, 13.665], [7.003, 4.0, 15.956], [5.787, 8.875, 14.066], [3.822, 1.318, 19.89], [8.122, 0.17, 16.026], [2.782, 1.234, 14.953], [3.78, 0.392, 17.942], [6.144, 0.322, 19.915], [5.05, 9.672, 15.927], [2.44, 6.158, 14.272], [7.802, 7.846, 14.411], [2.33, 10.029, 16.282], [8.858, 6.642, 12.788], [3.431, 6.369, 16.319]]}, "structure_after_r2SCAN": {"cell_angstrom": [10.5, 10.5, 29.0], "elements": "O O O O O Si Si Si Si O Si Si O O O O O O O O Si Si O O Si Si O O O O Si O O Si Si O O Si O O Si Si Si Si O Si O O O O O O Si Si O O O Si O O O O O Si O O O O O Si O O Hf O Hf Hf Hf Hf O O O O O O O O O O O Hf O O O O O O O O O O O O O O Hf Hf Hf O O O O O Hf Hf Hf O O O O O Hf Hf Hf Hf Hf Hf O Hf O Hf Hf O O O O O Hf Hf O O Hf O O O O O Y O Tb Tb O O Tb Y O O O O O O O Tb Tb Tb", "tags": "01101001111001001110010101100011110000111111101110000111000000000011100122111121112121122122212112121221121221212121121212212222112211112122211211111111111111111111", "positions_angstrom": [[1.5, 6.109, 8.591], [9.334, 3.412, 9.87], [2.504, 8.472, 14.268], [9.453, 1.032, 5.264], [0.525, 3.573, 14.545], [4.208, 8.184, 6.269], [9.647, 2.476, 6.059], [9.621, 3.879, 13.879], [1.621, 7.486, 13.346], [3.668, 9.382, 10.414], [8.35, 4.611, 9.393], [3.072, 6.487, 8.457], [7.533, 4.379, 7.96], [8.738, 2.537, 13.967], [8.498, 3.562, 5.645], [2.8, 2.696, 7.583], [2.104, 1.382, 9.827], [0.322, 2.092, 11.619], [4.797, 7.858, 12.26], [9.347, 2.106, 7.622], [7.524, 4.675, 6.374], [-0.021, 3.565, 11.038], [7.769, 8.031, 7.702], [2.601, 0.884, 12.377], [6.704, 9.218, 7.732], [0.088, 6.838, 8.909], [6.84, 5.315, 13.069], [3.265, 4.152, 5.498], [8.193, 6.123, 5.989], [9.105, 8.671, 5.462], [1.446, 0.991, 11.26], [4.922, 1.46, 13.362], [9.268, 0.169, 9.712], [6.192, 1.267, 12.349], [9.963, 10.041, 5.775], [0.976, 9.902, 5.256], [5.645, 8.907, 6.547], [2.952, 1.328, 8.447], [7.081, 0.151, 13.101], [1.16, 10.601, 19.497], [6.378, 4.318, 11.848], [3.671, 7.924, 11.131], [9.904, 9.402, 10.558], [3.359, 1.842, 13.453], [9.083, 5.285, 14.499], [2.338, 2.895, 6.026], [5.652, 0.602, 10.978], [3.688, 6.733, 9.966], [9.371, 5.919, 9.511], [3.351, 7.867, 7.622], [0.69, 3.065, 5.894], [9.98, 10.101, 7.397], [4.397, 5.188, 6.137], [4.943, 10.226, 9.855], [5.937, 9.154, 9.162], [4.856, 4.388, 11.393], [5.934, 4.643, 5.934], [2.359, 10.478, 5.871], [3.961, 5.355, 7.705], [3.424, 9.337, 5.449], [2.252, 0.192, 7.503], [2.692, 1.472, 5.276], [4.458, 0.77, 8.711], [8.807, 7.499, 6.596], [10.143, 7.243, 7.459], [4.354, 6.725, 5.522], [0.152, 8.187, 9.77], [1.294, 4.365, 10.683], [7.343, 4.96, 10.618], [9.003, 0.622, 8.179], [7.481, 0.161, 7.749], [2.23, 7.484, 11.798], [3.562, 5.15, 22.763], [4.712, 3.399, 23.188], [5.703, 7.177, 17.942], [7.885, 5.02, 19.188], [7.301, 5.845, 15.266], [7.712, 2.022, 15.59], [9.962, 3.409, 23.192], [9.128, 2.536, 16.756], [5.505, 6.919, 15.596], [6.973, 5.501, 17.358], [2.27, 3.407, 23.138], [4.295, 8.498, 18.531], [5.032, 5.15, 21.374], [4.089, 5.893, 17.936], [6.789, 8.866, 17.465], [5.031, 8.652, 21.371], [9.958, 10.408, 23.186], [5.187, 10.146, 17.546], [7.516, 10.406, 23.137], [7.558, 8.656, 21.18], [5.033, 1.653, 21.369], [3.704, 4.252, 15.797], [2.267, 10.404, 23.134], [8.846, 0.496, 18.443], [1.52, 6.851, 19.366], [2.311, 1.659, 21.179], [-0.129, 9.797, 15.627], [2.309, 8.657, 21.174], [6.345, 3.488, 19.391], [4.709, 10.402, 23.184], [4.707, 6.9, 23.186], [2.015, 7.947, 16.95], [2.019, 3.275, 15.698], [0.897, 10.408, 21.661], [-0.276, 2.046, 18.384], [7.56, 5.154, 21.182], [9.958, 6.905, 23.188], [6.798, 2.737, 12.024], [7.515, 6.909, 23.137], [1.387, 1.991, 17.178], [6.151, 3.403, 21.662], [7.259, 1.66, 19.069], [0.9, 3.409, 21.663], [-0.03, 8.66, 18.208], [6.543, 6.654, 19.594], [7.562, 1.658, 21.181], [9.588, 5.767, 18.679], [7.519, 3.406, 23.139], [8.892, 9.355, 17.049], [3.56, 8.652, 22.76], [8.81, 8.655, 22.765], [0.116, 6.813, 17.437], [6.146, 6.902, 21.662], [8.813, 5.155, 22.766], [2.266, 6.907, 23.13], [3.565, 1.652, 22.762], [8.847, 3.15, 19.273], [2.415, 4.993, 18.932], [6.148, 10.404, 21.662], [-0.219, 8.657, 21.375], [1.147, 3.308, 19.482], [6.177, 1.638, 17.226], [8.949, 7.352, 16.43], [1.498, 5.147, 17.06], [8.814, 1.658, 22.766], [2.093, 8.814, 18.869], [-0.217, 1.661, 21.375], [2.311, 5.152, 21.177], [0.896, 6.906, 21.659], [9.732, 4.381, 12.286], [3.66, 3.488, 18.606], [-0.219, 5.156, 21.373], [0.633, 10.091, 11.378], [0.028, 7.691, 13.299], [5.3, 3.893, 17.234], [8.835, 8.758, 11.55], [9.049, 9.574, 13.786], [2.911, 5.008, 11.95], [2.913, 3.35, 13.332], [6.74, 3.848, 15.46], [5.675, 8.797, 14.064], [2.722, 1.668, 19.074], [7.891, -0.024, 15.577], [2.802, 1.467, 14.945], [3.122, -0.03, 17.798], [5.943, 0.226, 19.479], [4.583, 9.75, 15.696], [2.096, 6.001, 13.867], [7.679, 7.756, 13.979], [2.116, 9.993, 15.776], [8.682, 6.575, 12.382], [3.254, 6.458, 15.795]]}, "notes_on_the_results": {"known_limit": "Where our DFT code holds a lanthanide's 4f shell in the core, it uses pslibrary's PAW files with an added f projector. That projector was set by agreement with VASP, so a repeat in VASP isn't wholly independent. "}, "run_times": ["melt and quench of 2 cells with the learned potential PET-MAD, 64 runs (164 atoms): 2,499 to 4,549 s each on 4 vCPUs (AMD EPYC, Intel Xeon).", "r²SCAN relaxation in our DFT code, 127 runs (164 atoms): 147 to 1,082 s each on 16 vCPUs (AMD EPYC, Intel Xeon).", "HSE06 single point in our DFT code, 4 runs (164 atoms): 562 to 1,181 s each on 16 vCPUs (AMD EPYC, Intel Xeon)."]}